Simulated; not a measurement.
{"formula": "Y3RhN", "space_group": "Cmcm", "property": "electric field gradients and quadrupole couplings", "method": {"name": "r²SCAN", "program": "dft", "known_error": "In our tests on 74 crystals, none a known magnet or with a U, 83 quadrupole couplings lay typically 10% from the measured ones, but small ones can be far off, and in four salts with nearly degenerate d orbitals Fe's Mössbauer splittings were mostly 1.6 to 3 times too large."}, "notes": ["The gradients are for atoms at rest. Vzz is the tensor's principal value of largest size. A coupling is the size of eQVzz/h, for the isotope's tabulated quadrupole moment Q (Stone, IAEA, INDC(NDS)-0833, 2021). A site's number counts its element's sites in the structure's order.", "The gradients are those of the magnetic state, whose order, uneven filling of the orbitals or slight distortion can give a site a gradient or an asymmetry that the structure's symmetry forbids. Where it makes a site's atoms differ, the largest is given. An NQR line leaves out the hyperfine field of that order, which would split it."], "caution": "Some of these results are doubtful; see the notes after them.", "structure": {"cell": {"a": 3.604, "b": 12.341, "c": 9.165}, "sites": [["Y", "4c", 0, 0.0648, 0.25], ["Y", "8f", 0, 0.3701, 0.0601], ["Rh", "4c", 0, 0.7405, 0.25], ["N", "4a", 0, 0, 0]], "relaxed_in": "r²SCAN", "starting_structure": "a calculated one from the Alexandria database"}, "values": {"sites": {"Y1": {"Vzz_1e21_V_per_m2": -10.3, "asymmetry": 0.08}, "Y2": {"Vzz_1e21_V_per_m2": 9.0, "asymmetry": 0.3}, "Rh": {"Vzz_1e21_V_per_m2": -1.77, "asymmetry": 0.24}, "N": {"Vzz_1e21_V_per_m2": 0.73, "asymmetry": 0.23, "Vzz_axis": "along a", "isotope": "14N", "quadrupole_coupling_size_MHz": 0.36, "highest_NQR_line_MHz": 0.29}}}, "ground_state": {"method": "r²SCAN", "program": "dft", "energy_above_hull_meV_per_atom": 109, "magnetic_order": "antiferromagnetic"}, "notes_on_the_results": {"notes": ["By Löwdin's projections, N's p orbital along the axis of Vzz holds 1.41 electrons, and the two across it 1.43 each on average. These counts move charge from anions to cations, so they compare only between sites with like neighbours, and to about 0.03 electron. In our tests an imbalance of under 0.2 electron followed the gradient poorly.", "At Y1, Y2 and Rh, a coarser mesh of k-points may change the gradient by up to a quarter, or by 0.04 × 10²¹ V/m² where it is small.", "The remaining notes are on the crystal's structure and ground state.", "Each spin is spread over several atoms or lies between them. The spin density's absolute value adds up to 1.46 μB per formula unit, and the moments within atomic spheres, without their signs, to 0.32. The state that counts as parallel spins has a net moment of 0.29 μB per formula unit, though part of that state's own spin density is opposed, so that its absolute value adds up to 0.98. DFT often gives a metal weak moments that the real one lacks, so this one's may not be real."]}, "run_times": {"this_property": ["r²SCAN single point with electric field gradients, 2 runs (20 atoms, spin-polarised): 5.4 min (480 k-points) and 13 min (216 k-points) on 16 vCPUs (Intel Xeon).", "r²SCAN single point with electric field gradients (20 atoms, 480 k-points, spin-polarised): 11 min on 32 vCPUs (Intel Xeon).", "r²SCAN single point with electric field gradients (20 atoms, 216 k-points, spin-polarised): 25 min on 4 vCPUs (Intel Xeon).", "r²SCAN single point (20 atoms, 216 k-points, spin-polarised): 29 min on 4 vCPUs (Intel Xeon).", "r²SCAN single point (20 atoms, 216 k-points, spin-polarised): 8.2 min on 16 vCPUs (Intel Xeon).", "Together these used 16 vCPU-hours."]}}